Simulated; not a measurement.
{"formula": "GdAmV2O8", "space_group": "I-4m2", "property": "refractive index and optical absorption", "method": {"name": "r²SCAN by independent particles, moved to HSE06's gap, without excitons, local fields, phonons or spin–orbit coupling", "program": "dft", "known_error": "We have no test on magnets, and in our tests on 54 other crystals with direct gaps over 1.2 eV, it missed the refractive index measured below the gap by 3% on average."}, "notes": ["Spin–orbit coupling, which is left out, splits a partly filled f shell, and may change the gap and this spectrum markedly.", "The onsets share the error of HSE06's gap. We have no test on such magnets, and in our tests on four magnetic dioxides of actinides HSE06 missed the measured gap by 0.3 eV on average.", "The remaining notes are on the crystal's structure and ground state.", "Nearly all the compounds of Am from which the hull is built are copies of like elements' compounds, so a missing competing phase is likelier than usual.", "A partly filled 5f shell has several states in r²SCAN, and a calculation can end in one that is up to 0.1 eV per atom above the lowest, with another gap and another ranking of the magnetic orders. In our tests against measurement, r²SCAN bound trivalent americium too weakly, by about 0.8 eV for each Am atom, and tetravalent by 0.4. So it can make americium divalent where it really isn't.", "The ground state's moments on americium are the spins alone, without the orbital moments that spin–orbit coupling brings. In trivalent americium, the usual kind, the orbital moment cancels the spin, so americium may really have no moment.", "r²SCAN puts the filled 5f levels of americium too high and the empty ones too low, so the real gap may be much wider than r²SCAN's, as it was by 1.5 to 2 eV in our tests of three dioxides.", "The ground state's two gaps alone don't show whether spin–orbit coupling has inverted the bands.", "With spin–orbit coupling a gap in r²SCAN is usually too narrow, unless the bands are inverted, so it needn't be nearer the real one than the gap without.", "r²SCAN can choose the wrong magnetic order, or give one to a crystal that really has none."], "caution": "Some of these results are doubtful; see the notes after them.", "values": {"refractive_index_at_long_wavelengths": 2.02, "electronic_permittivity": 4.09, "refractive_index_at_589_nm": 2.07, "refractive_index_at_589_nm_by_polarisation": {"across c": 2.02, "along c": 2.18}, "birefringence_at_long_wavelengths": 0.15, "birefringence_at_589_nm": 0.164, "abbe_number": 26, "onset_of_direct_absorption_at_1_per_μm_eV": 3.02, "onset_above_band_gap_eV": 0.04, "onset_of_direct_absorption_at_10_per_μm_eV": 4.39, "direct_absorption_at_589_nm_per_μm": 0, "efficiency_of_an_ideal_solar_cell_0.5_μm_thick_by_direct_absorption_percent": 2.1}, "structure": {"cell": {"a": 7.257, "c": 6.378}, "sites": [["Gd", "2a", 0, 0, 0], ["Am", "2c", 0, 0.5, 0.25], ["V", "2b", 0, 0, 0.5], ["V", "2d", 0, 0.5, 0.75], ["O", "8i", 0.1804, 0, 0.6729], ["O", "8i", 0.3169, 0, 0.0812]], "relaxed_in": "r²SCAN", "starting_structure": "a guess, made by putting other elements into another crystal's structure, with its cell estimated from like compounds, by learned potentials and a fit to DFT's volumes"}, "ground_state": {"method": "r²SCAN", "program": "dft", "energy_above_hull_meV_per_atom": 1, "magnetic_order": "antiferromagnetic"}, "notes_on_the_results": {"notes": ["Every transition is moved up by 2.30 eV, which makes the least direct gap 3.02 eV, as in HSE06. The band gap in HSE06 is 2.97 eV, and without phonons nothing is absorbed between the two.", "The transition across r²SCAN's least direct gap is forbidden or nearly so: its Kane energy 2|p|²/m is under 0.01 eV. No transition at that point up to 3.0 eV higher has a mean Kane energy of 1 eV.", "Some polarisation reaches 1 per μm at 3.02 eV, but from 3.34 to 3.65 eV none does, and only at 3.81 eV do they all. By axis, it is first reached at 3.10 eV across c and 3.02 eV along c. In between, the strongest absorption falls back to 0.00 per μm, at 3.47 eV.", "Up to 10 eV, the mean ε₂, smoothed by 0.1 eV, has 5 peaks, of which the lowest in energy and the most prominent are 1.0 at 4.5 eV, 2.1 at 5.1 eV, 5.5 at 6.8 eV and 6.5 at 9.1 eV.", "Sunlight (AM1.5G) offers 2.0 mA/cm² above the band gap of 2.97 eV, of which a film 500 nm thick on a mirror, with no reflection at its front, absorbs 0.9. With only the radiative loss of a perfect absorber with that gap, a film's efficiency would be 2.1%. That is as uncertain as the absorption near the edge.", "The shift exceeds the gap that it corrects, so the strength of the absorption near the edge is uncertain. Where that absorption is strong, the index is uncertain too, even at long wavelengths. In a magnet one shift for all transitions is crude, and those within an ion's own shell, which colour many such crystals, are missing. With Am, spin–orbit coupling could lower the edge by anything from almost nothing to about 1.2 eV, and no value from this spectrum is corrected for that. If p, d or f levels of Am form a band edge, spin–orbit coupling mixes them, which can brighten a weak or forbidden transition, though not one that parity forbids, and can shrink the spread between polarisations. r²SCAN misplaces the f levels of Gd and Am, so the transitions from or to them are unreliable.", "The order of its spins splits polarisations that the given structure makes alike, so the spread of the onsets is unsure, and the birefringence may owe something to that order.", "A weaker band lies below the main absorption, and the onset at 1 per μm may be either's."]}, "run_times": {"this_property": ["HSE06 single point with band energies, 2 runs (24 atoms, 24 k-points, bands at 5 k-points, spin-polarised): 8.0 to 11 min each on 16 vCPUs (Intel Xeon).", "PBEsol+U single point, 2 runs (24 atoms, 12 k-points, spin-polarised): 42 to 92 s each on 4 vCPUs (Intel Xeon).", "PBEsol+U search for the lowest filling of the orbitals (24 atoms, 12 k-points, spin-polarised, light settings): 3.3 min on 4 vCPUs (Intel Xeon).", "r²SCAN single point with independent-particle optics, 2 runs (24 atoms, 108 k-points, spin-polarised): 5.2 min (1 k-point for the optics, 99 empty bands) and 32 min (140 empty bands, k·p interpolation between the k-points) on 16 vCPUs (Intel Xeon).", "Together these used 16 vCPU-hours."]}}